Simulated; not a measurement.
{"formula": "CaIrB", "space_group": "P-6m2", "property": "electric field gradients and quadrupole couplings", "method": {"name": "r²SCAN", "program": "our DFT code", "known_error": "In our tests on 74 crystals, 83 quadrupole couplings of various elements lay typically 10% from the measured ones, and within 25% four times in five, though small ones can be far off."}, "notes": ["The gradients are for atoms at rest. Vzz is the tensor's principal value of largest size. A coupling is the size of eQVzz/h, for the isotope's tabulated quadrupole moment Q (Stone, IAEA, INDC(NDS)-0833, 2021). The gradients are calculated with harder PAW data than usual, which can change the gradients at elements other than Ir by about a tenth.", "Spin–orbit coupling is left out, which can move the gradients at and beside Ir. In our tests it moved some heavy elements' by next to nothing, and Bi's in Bi₂Se₃ by over half.", "The gradient at Ir is less sure than the known error says. In our repeats of gradients over 0.3 × 10²¹ V/m² that passed our other checks, our DFT code's and VASP's sizes differed by over a quarter at 17 of 48 sites of Ni and 12 of 44 of Ir, against 4% of all others."], "caution": "Some of these results are doubtful; see the notes after them.", "structure": {"cell": {"a": 3.578, "c": 4.536}, "sites": [["Ca", "1a", 0, 0, 0], ["Ir", "1d", "1/3", "2/3", 0.5], ["B", "1f", "2/3", "1/3", 0.5]], "relaxed_in": "r²SCAN", "starting_structure": "a calculated one from the Alexandria database"}, "values": {"sites": {"Ca": {"Vzz_1e21_V_per_m2": -4.15, "asymmetry": 0.0, "isotope": "43Ca", "quadrupole_coupling_size_MHz": 4.09, "highest_NQR_line_MHz": 0.877}, "B": {"Vzz_1e21_V_per_m2": 1.65, "asymmetry": 0.0, "isotope": "11B", "quadrupole_coupling_size_MHz": 1.62, "highest_NQR_line_MHz": 0.808}}}, "ground_state": {"method": "r²SCAN", "program": "our DFT code", "energy_above_hull_meV_per_atom": 40, "magnetic_order": "none"}, "notes_on_the_results": {"notes": ["At Ir, a coarser mesh of k-points changes the gradient by 10%.", "By Löwdin's projections, Ir's d orbitals hold 7.96 electrons, and dxy + dx²−y² − (dxz + dyz)/2 − dz² is −0.46, with z along the axis of Vzz. These counts move charge from anions to cations, so they compare only between sites with like neighbours, and to about 0.03 electron. A positive imbalance makes Vzz more positive, but uneven p orbitals, which aren't counted, often outweigh it.", "At Ca and B, a coarser mesh of k-points may change the gradient by up to a quarter, or by 0.04 × 10²¹ V/m² where it is small.", "The remaining notes are on the crystal's structure and ground state.", "Another structure of this formula, one from Alexandria in space group Cmce, lies 23 meV per atom below the crystal."]}, "run_times": {"this_property": ["Our DFT code, r²SCAN single point with electric field gradients (3 atoms, 24,025 k-points, 800 eV cutoff): 45 s on 16 vCPUs (Intel Xeon).", "Our DFT code, r²SCAN single point with electric field gradients (3 atoms, 9,522 k-points, 800 eV cutoff): 84 s on 4 vCPUs (Intel Xeon).", "Our DFT code, r²SCAN single point (3 atoms, 5,415 k-points): 29 s on 4 vCPUs (Intel Xeon).", "Together these used 20 vCPU-minutes."]}}